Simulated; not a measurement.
{"formula": "SbSe2", "space_group": "Cm", "property": "electric field gradients and quadrupole couplings", "method": {"name": "r²SCAN+rVV10", "program": "dft", "known_error": "In our tests on 74 crystals, 83 quadrupole couplings of various elements lay typically 10% from the measured ones, and within 25% four times in five, though small ones can be far off."}, "notes": ["The gradients are for atoms at rest. Vzz is the tensor's principal value of largest size. A coupling is the size of eQVzz/h, for the isotope's tabulated quadrupole moment Q (Stone, IAEA, INDC(NDS)-0833, 2021). A site's number counts its element's sites in the structure's order.", "Spin–orbit coupling is left out, which can move the gradients at and beside Sb. In our tests it moved some heavy elements' by next to nothing, and Bi's in Bi₂Se₃ by over half.", "The remaining notes are on the crystal's structure and ground state.", "Without spin–orbit coupling, a narrow gap in r²SCAN+rVV10 of a compound of Sb, Te, Hg or Tl can be too wide as well as too narrow."], "caution": "Some of these results are doubtful; see the notes after them.", "values": {"sites": {"Sb1": {"Vzz_1e21_V_per_m2": -19.2, "asymmetry": 0.06, "Vzz_axis": "along a (towards a neighbouring Se)", "isotope": "121Sb", "quadrupole_coupling_size_MHz": 252, "highest_NQR_line_MHz": 75.7}, "Sb2": {"Vzz_1e21_V_per_m2": -15.2, "asymmetry": 0.37, "Vzz_axis": "towards a neighbouring Se", "isotope": "121Sb", "quadrupole_coupling_size_MHz": 200, "highest_NQR_line_MHz": 58.5}, "Se1": {"Vzz_1e21_V_per_m2": -24.8, "asymmetry": 0.85}, "Se2": {"Vzz_1e21_V_per_m2": 19.7, "asymmetry": 0.23}, "Se3": {"Vzz_1e21_V_per_m2": 46.6, "asymmetry": 0.14}, "Se4": {"Vzz_1e21_V_per_m2": 34.9, "asymmetry": 0.09}}}, "structure": {"cell": {"a": 10.598, "b": 4.176, "c": 7.743, "beta": 102.33}, "sites": [["Sb", "2a", 0, 0, 0], ["Sb", "2a", 0.2221, 0, 0.6346], ["Se", "2a", 0.2415, 0, 0.9942], ["Se", "2a", 0.474, 0, 0.729], ["Se", "2a", 0.5344, 0, 0.2668], ["Se", "2a", 0.7574, 0, 0.3988]], "relaxed_in": "r²SCAN+rVV10", "starting_structure": "a calculated one from the Alexandria database"}, "ground_state": {"method": "r²SCAN+rVV10", "program": "dft", "energy_above_hull_meV_per_atom": 87, "magnetic_order": "none"}, "notes_on_the_results": {"notes": ["By Löwdin's projections, Sb1's p orbital along the axis of Vzz holds 0.88 electrons, and the two across it 0.80 each on average; Sb2's p orbital along the axis of Vzz holds 0.90 electrons, and the two across it 0.81 each on average. These counts move charge from anions to cations, so they compare only between sites with like neighbours, and to about 0.03 electron. In our tests an imbalance of under 0.2 electron followed the gradient poorly.", "Where the asymmetry is near 1, Vzz's sign and axis say little.", "The remaining notes are on the crystal's structure and ground state.", "The crystal lies 87 meV per atom above another structure of this formula, one built by analogy with a form of BiSe₂, in space group C2/m, whose strongest bonds, judged by their lengths, form layers."]}, "run_times": {"this_property": ["r²SCAN+rVV10 single point with electric field gradients (6 atoms, 240 k-points): 24 s on 4 vCPUs (AMD EPYC).", "r²SCAN+rVV10 single point (6 atoms, 240 k-points): 30 s on 4 vCPUs (AMD EPYC).", "Together these used 3.6 vCPU-minutes."]}}